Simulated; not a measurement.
{"formula": "SrAgSb", "space_group": "P6_3/mmc", "property": "refractive index and optical absorption", "method": {"name": "r²SCAN+rVV10 by independent particles, moved to HSE06's gap, without excitons, local fields, phonons or spin–orbit coupling", "program": "dft", "known_error": "In our tests on 54 crystals with direct gaps over 1.2 eV, it missed the refractive index measured below the gap by 3% on average, while Abbe numbers were about a quarter too high, and absorption near the edge was often only half the measured."}, "notes": ["If p, d or f levels of Sb form a band edge, spin–orbit coupling mixes them, which can shrink the spread between polarisations.", "The onsets share the error of HSE06's gap. In our tests on 80 compounds of Cu or Ag, HSE06 missed the measured gap by 0.35 eV on average, and was usually too narrow.", "The remaining notes are on the crystal's structure and ground state.", "With spin–orbit coupling a gap in r²SCAN+rVV10 is usually too narrow, so it needn't be nearer the real one than the gap without."], "caution": "Some of these results are doubtful; see the notes after them.", "structure": {"cell": {"a": 4.762, "c": 8.556}, "sites": [["Sr", "2a", 0, 0, 0], ["Ag", "2c", "1/3", "2/3", 0.25], ["Sb", "2d", "1/3", "2/3", 0.75]], "relaxed_in": "r²SCAN+rVV10", "starting_structure": "a calculated one from the Open Quantum Materials Database"}, "values": {"refractive_index_at_long_wavelengths": 3.49, "electronic_permittivity": 12.2, "refractive_index_at_589_nm": 4.45, "refractive_index_at_589_nm_by_polarisation": {"across c": 4.55, "along c": 4.31}, "birefringence_at_long_wavelengths": 0.534, "birefringence_at_589_nm": 0.231, "abbe_number": null, "onset_of_direct_absorption_at_1_per_μm_eV": 1.02, "onset_above_band_gap_eV": 0.58, "onset_of_direct_absorption_at_10_per_μm_eV": 1.92, "direct_absorption_at_589_nm_per_μm": 14, "efficiency_of_an_ideal_solar_cell_0.5_μm_thick_by_direct_absorption_percent": 7.7}, "ground_state": {"method": "r²SCAN+rVV10", "program": "dft", "energy_above_hull_meV_per_atom": 0, "magnetic_order": "none"}, "notes_on_the_results": {"notes": ["Every transition is moved up by 0.27 eV, which makes the least direct gap 0.96 eV, as in HSE06. The band gap in HSE06 is 0.44 eV, and without phonons nothing is absorbed between the two.", "The transition across r²SCAN+rVV10's least direct gap, at Γ, is allowed: its Kane energy 2|p|²/m is 4.42 eV, as a mean over polarisations (6.6 across c and 0.00 along c). Several states lie at each end, and the Kane energy is summed over those at one end.", "Some polarisation reaches 1 per μm at 1.00 eV, and at 2.17 eV all of them do, a spread of 1.17 eV. By axis, it is first reached at 1.00 eV across c and 2.17 eV along c.", "Up to 8 eV, the mean ε₂, smoothed, has a peak of 30 at 2.6 eV.", "Light of 589 nm lies above the direct gap, so the index there is the real part of a complex one, which we haven't tested and which can change fast with the wavelength. The mean index rises by 1.4312 from 656 to 486 nm, for an Abbe number of 2.4, which doesn't count, since the crystal absorbs at or near those wavelengths.", "Sunlight (AM1.5G) offers 66.8 mA/cm² above the band gap of 0.44 eV, of which a film 500 nm thick on a mirror, with no reflection at its front, absorbs 46.7 by direct transitions. With only the radiative loss of a perfect absorber with that gap, a film's efficiency would be 7.7%. With so indirect a gap a real film also absorbs with a phonon's help, as silicon does, and could be far more efficient.", "Spin–orbit coupling, which is left out, narrows the least direct gap by 0.18 eV, and may move the onsets by as much. A solar cell's efficiency could be far from this one.", "The remaining notes are on the crystal's structure and ground state.", "Learned potentials relaxed some other structures of this formula and put them higher, and DFT didn't calculate them, so one may still be lower.", "In r²SCAN+rVV10, a gap as narrow as this crystal's is often half the real one, or less."]}, "run_times": {"this_property": ["HSE06 single point (6 atoms, 144 k-points): 16 s on 16 vCPUs (AMD EPYC).", "HSE06 single point with band energies (6 atoms, 144 k-points, bands at 3 k-points): 29 s on 16 vCPUs (AMD EPYC).", "r²SCAN+rVV10 single point with independent-particle optics, 2 runs (6 atoms, 256 k-points): 10 s (1 k-point for the optics, 20 empty bands) and 2.1 min (41 empty bands) on 4 vCPUs (AMD EPYC).", "Together these used 21 vCPU-minutes."]}}